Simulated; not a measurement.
{"formula": "RhGeSe4", "space_group": "C2/m", "property": "orbital make-up of the electronic states", "method": {"name": "r²SCAN+rVV10, with Löwdin's projections of the states", "program": "our DFT code", "known_error": "In our tests on 61 crystals, our DFT code and VASP agreed within 0.05 eV on a centre and 1 point on a share nine times in ten, but another choice of orbitals often changes a share by 10 to 60% of itself, and typically moves a centre by 0.1 eV, or by 0.3 for an early metal's d and 0.7 for a metal's p."}, "notes": ["Our DFT code projects the states on free atoms' orbitals, made orthogonal by Löwdin's method, and our own script averages over energy, so counts and shares are approximate.", "A shell's centre is the mean energy of the middle 80% of its filled states, over all its element's atoms, and its marks are the means around their 10% and 90% points. Its count includes its share of the bonds, so a formally empty shell has one too.", "Energies are from the Fermi level, and states are counted down to −12 eV, or −17 for Ge 4s, Ge 4p and Se 4p. A shell may have gaps between its marks, so its centre is a mean and needn't be a level. Weight in a distant band can pull a mark far out, and the centre too.", "Densities of states are of both spins, and are converged to about 5%, except beside narrow peaks and in dips. Those at the Fermi level are averaged over about 0.1 eV, so beside a steep edge they take in its tail.", "The rest of the states lies in shells that aren't named, such as most elements' outer s, or in no orbital, as between the atoms. Most metals' empty p shells aren't projected on, so their neighbours' counts and shares take in part of that weight.", "These states are calculated without spin–orbit coupling, which would split Se 4p."], "structure": {"cell": {"a": 12.133, "b": 3.695, "c": 6.366, "beta": 120.25}, "sites": [["Rh", "2a", 0, 0, 0], ["Ge", "2d", 0, 0.5, 0.5], ["Se", "4i", 0.1321, 0, 0.447], ["Se", "4i", 0.3749, 0, 0.041]], "relaxed_in": "r²SCAN+rVV10", "starting_structure": "a calculated one from the Alexandria database"}, "values": {"filled_shells": {"Rh 4d": {"electrons_per_atom": 7.9, "centre_eV": -2.69, "lower_mark_eV": -4.8, "upper_mark_eV": -0.9}, "Ge 4s": {"electrons_per_atom": 1.4, "centre_eV": -8.73, "lower_mark_eV": -14.5, "upper_mark_eV": -3.7}, "Ge 4p": {"electrons_per_atom": 2.3, "centre_eV": null, "lower_mark_eV": null, "upper_mark_eV": -1.3}, "Se 4p": {"electrons_per_atom": 4.2, "centre_eV": -3.04, "lower_mark_eV": -6.0, "upper_mark_eV": -0.6}}, "states_at_the_fermi_level_per_eV_per_atom": 0.44, "mean_states_per_eV_per_atom_in_ranges_from_the_fermi_level": {"−1.5 to 0 eV": 0.77, "−0.3 to 0 eV": 0.55, "0 to 0.3 eV": 0.33, "0 to 1.5 eV": 0.18}, "shares_at_the_fermi_level_percent": {"Se 4p": 76, "Rh 4d": 18, "Ge 4p": 2, "the rest": 4}, "states_at_the_fermi_level_per_eV_per_atom_of_its_element": {"Rh 4d": 0.48, "Ge 4s": 0.011, "Ge 4p": 0.059, "Se 4p": 0.5}}, "ground_state": {"method": "r²SCAN+rVV10", "program": "our DFT code", "energy_above_hull_meV_per_atom": 42, "magnetic_order": "none"}, "notes_on_the_results": {"notes": ["Part of Ge 4p lies far down, among the s bands, which pull its lower mark down to −13.6 eV, and can pull its centre too, which comes out at −5.62 eV, so neither is given as a value.", "Within 1.5 eV of the Fermi level the density of states, per eV and atom and averaged over about 0.1 eV, is highest (1.12) at −1.10 eV. Within 1.5 eV of the Fermi level it is lowest (0.029) at +0.90 eV."]}, "run_times": {"this_property": ["Our DFT code, r²SCAN+rVV10 single point with density of states (6 atoms, 700 k-points, 4,332-point k-mesh for the density of states): 36 s on 16 vCPUs (AMD EPYC)."]}}